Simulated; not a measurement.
{"formula": "Ag3AsS4", "space_group": "P-43n", "property": "Bader charges", "method": {"name": "r²SCAN, with Bader's analysis of the density", "program": "our DFT code", "known_error": "In our tests on over 100 crystals, our DFT code's and VASP's mean charges of an element differed by 0.01 e in the median, and by about 0.3 e at most, in perchlorates, where our DFT code's match a calculation with all the electrons."}, "notes": ["A Bader charge is not an oxidation state: in a salt it's usually smaller, and in an alloy it also counts how the atoms share the space.", "Our own script averages the atoms' charges, and gives any maximum of the density on a bond between two like atoms of a non-metal or metalloid to those atoms.", "The remaining notes are on the crystal's structure and ground state.", "r²SCAN puts Cu's and Ag's filled d levels too high, so such a compound's gap is typically 0.6 to 1.1 eV too narrow, and can close."], "values": {"mean_charges_e": {"Ag": 0.47, "As": 1.16, "S": -0.64}, "mean_basin_volumes_Å3": {"Ag": 21.3, "As": 14.0, "S": 23.8}}, "structure": {"cell": {"a": 7.022}, "sites": [["Ag", "6c", 0.25, 0.5, 0], ["As", "2a", 0, 0, 0], ["S", "8e", 0.18, 0.18, 0.18]], "relaxed_in": "r²SCAN", "starting_structure": "a calculated one from the Open Quantum Materials Database"}, "ground_state": {"method": "r²SCAN", "program": "our DFT code", "energy_above_hull_meV_per_atom": 34, "magnetic_order": "none"}, "notes_on_the_results": {"notes": ["The remaining notes are on the crystal's structure and ground state.", "The crystal lies 34 meV per atom above another structure of this formula, a measured one (COD 1509825) in space group Pmn2_1."]}, "run_times": {"this_property": ["Our DFT code, r²SCAN single point with Bader charges (16 atoms, 108 k-points): 23 s on 4 vCPUs (AMD EPYC)."]}}